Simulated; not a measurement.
{"series": "Guests making the same hops into vacancies of amorphous Ta₄N, in which only the guest changes", "guest": "Pd", "host": "amorphous Ta₄N", "what": "One Pd atom on a site of Ta, hopping into a vacancy of that site's element beside it. A real glass needn't diffuse by vacancies, which can close up, above all when it's warm.", "method": "Plane-wave PAW DFT in our DFT code, in neutral cells at the host's own lattice, with a Gaussian smearing of 0.1 eV and no vibrational terms. r²SCAN relaxed the atoms to about 0.025 eV/Å, and ran climbing-image elastic bands to 0.06, at the one k-point (¼, ¼, ¼) and without the program's default test that a top has only one unstable direction. Its energies are single points with a search for lower electronic states, on a shifted 2×2×2 mesh, with a smooth cutoff centred on 510 eV, and are extrapolated to no smearing. PBEsol and RPBE have the same structures, scaled to the host's volume in that functional, with no relaxation or search of their own, so a very low barrier can come out negative. They start from r²SCAN's state, or for a foreign guest from V to Ni afresh, with a moment on it.", "search": "The learned potential PET-MAD-S 1.6 tried 24 random vacancies, each with up to three of its nearest like atoms. 21 stayed open at both ends of a hop with a barrier, and each took its easiest such hop. r²SCAN ran 12 of them for the host's own atom, and these are among those that it confirmed. So they aren't a fair sample of all its sites, and probably favour that atom over a guest. A guest starts from that atom's band. The potential also relaxed three bowed paths for it, and r²SCAN ran the lowest that went another way, if that was about as low. Other neighbours' hops, and the vacancy's way back round the guest, weren't tried.", "definitions": "The substitution energy is that of exchanging a host atom for the guest, with both elements as reservoirs. It and the binding count from any lower state to which the host relaxed once its atom was put back (host_settled_by_eV). A vacancy's formation energy is against its own element too. The binding is positive where the guest makes the vacancy cheaper to form. The barrier is the path's top over its start. The activation over the host's own atom is the guest's barrier, less that atom's on the same hop and less the binding. An element's reference is its crystal, relaxed in each functional: face-centred cubic Pd (μB an atom: 0.4 in r²SCAN, 0.2 in PBEsol, 0.4 in RPBE, though the real metal is no magnet); body-centred cubic Ta. A rate is (kT/h) exp(−barrier/kT), with that prefactor assumed, for a guest that is already at the start. It ignores the hop back, and so is no rate of diffusion. Neighbours lie within 0.45 Å of the sum of the two covalent radii. Charges and volumes are Bader's, and are null where the program warned of unstable basins at or beside the guest, and for Be, whose charges proved erratic. Moments are Hirshfeld's, and in a host that is otherwise no magnet a small one on the cell alone may be an artefact. atoms_near lists those within 3.6 Å of the guest, by their x, y and z from it in Å. band is at the one k-point, and gives each image's distance of the guest from its start in Å, and its energy in eV. Of the other bands, an unfinished one was usually stopped as too high, so its top is no saddle, and one to no well ends under 0.05 eV below its top. band's_warnings are the program's own codes. estimated_change_at_a_relaxed_volume_eV comes from the pressures and the bulk modulus, and isn't included in any value.", "lab_check": "This sort of host hasn't been checked. In metallic glasses, changes between guests in the main method's mean activation over the host's own atom missed those in measured activation energies of diffusion by 105% of their size.", "known_errors": "Sites differ, and one guest's barriers in one host scatter by a median 60% of their mean. A missed path leaves a barrier too high. Twice as many bowed paths from another seed moved 48 barriers by a mean of 0.000 eV (0.0% of their mean size). Going from the one k-point to the mesh moved 1309 barriers of voids and vacancies by a mean of 0.05 eV (5% of their mean size), and a 3×3×3 mesh then moved 16 voids' barriers by a mean of 0.02 eV (1% of their mean size). VASP's r²SCAN, on the same structures, differed from 23 barriers by a mean of 0.005 eV (0.5% of their mean size). The test of a top's order left 13 voids' barriers unchanged, 12 of them in metallic glasses. Three more, in trial cells of nitrides, gave no comparison, as the repeat found a lower start. No larger cell was tried.", "the_host": {"cells": "3 periodic cells with no surface, chosen from four or five for a low energy and no strong Bragg peak, though so small a cell can be partly ordered or demixed. Learned potentials quenched them from the melt (NEP89, under 1 GPa, at about 200 K/ps; PET-MAD-S 1.6 at about 300 K/ps), with springs to keep hot anions from pairing. The learned PET-MAD-S 1.6 annealed each briefly and kept whichever of 650 or more local disturbances, swaps of unlike atoms among them, lowered it, and r²SCAN relaxed it to about zero stress. Such a glass can still settle further, and a deposited film can be more porous, less pure or crystalline.", "atoms_in_a_cell": {"N": 20, "Ta": 80}, "in_r²SCAN_without_spin": {"density_g_cm3": 15.5, "one_cell's_rough_bulk_modulus_GPa": 220, "states_at_the_Fermi_level_per_eV_and_atom": 0.56, "mean_Bader_charges_e": {"N": -1.79, "Ta": 0.45}}}, "over_the_hops": {"on_Ta_sites": {"substitution_energy_eV": {"count": 4, "mean": {"r²SCAN": 0.42, "PBEsol": 0.36, "RPBE": 0.31}, "r²SCAN's_range": [-0.12, 0.77], "r²SCAN's_standard_error": 0.21, "methods'_agreement_beyond_0.05_eV": {"on_each_member's_sign": {"agree": 4, "disagree": 0}, "on_each_pair's_order": {"agree": 5, "disagree": 0, "too_close_to_tell": 1}}}, "binding_to_the_vacancy_eV": {"count": 3, "mean": {"r²SCAN": 0.02, "PBEsol": 0.0, "RPBE": 0.02}, "r²SCAN's_range": [-0.65, 0.53], "r²SCAN's_standard_error": 0.35, "methods'_agreement_beyond_0.05_eV": {"on_each_member's_sign": {"agree": 3, "disagree": 0}, "on_each_pair's_order": {"agree": 3, "disagree": 0}}}, "barrier_eV": {"count": 3, "mean": {"r²SCAN": 0.94, "PBEsol": 0.96, "RPBE": 0.89}, "r²SCAN's_range": [0.35, 1.94], "r²SCAN's_standard_error": 0.5, "methods'_agreement_beyond_0.05_eV": {"on_each_member's_sign": {"agree": 3, "disagree": 0}, "on_each_pair's_order": {"agree": 3, "disagree": 0}}}, "activation_over_the_host's_own_atom_eV": {"count": 3, "mean": {"r²SCAN": 0.01, "PBEsol": 0.1, "RPBE": -0.02}, "r²SCAN's_range": [-0.55, 1.03], "r²SCAN's_standard_error": 0.51, "methods'_agreement_beyond_0.05_eV": {"on_each_member's_sign": {"agree": 3, "disagree": 0}, "on_each_pair's_order": {"agree": 2, "disagree": 1}}}}}, "hops": [{"hop": 1, "cell": 1, "between_sites_of": "Ta", "barrier_eV": {"r²SCAN": 1.94, "PBEsol": 1.9, "RPBE": 1.87}, "end_over_start_eV": {"r²SCAN": 0.44, "PBEsol": 0.41, "RPBE": 0.45}, "substitution_energy_eV": {"r²SCAN": 0.77, "PBEsol": 0.7, "RPBE": 0.62}, "binding_to_the_vacancy_eV": {"r²SCAN": -0.65, "PBEsol": -0.64, "RPBE": -0.56}, "activation_over_the_host's_own_atom_eV": {"r²SCAN": 1.03, "PBEsol": 1.07, "RPBE": 0.92}, "barrier_of_the_host's_own_atom_eV": {"r²SCAN": 1.56, "PBEsol": 1.47, "RPBE": 1.51}, "vacancy's_formation_energy_with_no_guest_eV": {"r²SCAN": 3.41, "PBEsol": 3.53, "RPBE": 2.99}, "log10_of_the_hop's_rate_per_s": {"100 °C": {"r²SCAN": -13.3, "PBEsol": -12.7, "RPBE": -12.4, "spread": 0.9}, "400 °C": {"r²SCAN": -1.4, "PBEsol": -1.1, "RPBE": -0.9, "spread": 0.5}}, "in_r²SCAN": {"with_no_vacancy": {"distance_from_the_site_Å": 0.4, "neighbours": {"Ta": {"count": 12, "shortest_Å": 2.62, "mean_Å": 3.08}}, "charge_e": -1.0, "volume_Å³": 19.9, "moment_μB": 0.0}, "at_the_start": {"neighbours": {"N": {"count": 1, "shortest_Å": 2.55, "mean_Å": 2.55}, "Ta": {"count": 11, "shortest_Å": 2.68, "mean_Å": 3.07}}, "charge_e": -0.9, "volume_Å³": 20.6, "moment_μB": 0.0, "atoms_near": "N -1.97 1.20 -1.08; Ta 1.89 -1.90 -0.04; Ta -0.09 -1.65 2.23; Ta -0.62 1.51 2.28; Ta 1.21 2.55 0.32; N -0.37 -0.73 -2.82; Ta -2.97 0.46 0.60; Ta 2.59 0.32 1.76; Ta 2.76 0.86 -1.30; Ta -1.62 -2.77 0.34; Ta -1.47 2.94 -0.08; Ta -2.31 -0.42 -2.32; Ta -0.41 -2.69 -2.13"}, "at_the_top": {"neighbours": {"N": {"count": 2, "shortest_Å": 2.16, "mean_Å": 2.29}, "Ta": {"count": 7, "shortest_Å": 2.59, "mean_Å": 3.03}}, "charge_e": -0.28, "volume_Å³": 19.7, "moment_μB": 0.0, "atoms_near": "N -2.14 0.02 0.31; N -0.47 -1.90 -1.41; Ta 1.15 1.39 1.86; N 1.80 -0.04 -1.88; Ta 2.71 -0.30 0.08; Ta -1.63 1.77 1.36; Ta -2.46 -1.60 -0.97; Ta 1.58 -2.18 -1.72; Ta 2.25 2.02 -1.63; Ta 0.21 3.37 -0.67; N 0.09 3.15 1.45"}, "moving_most_across_the_top": "the guest", "at_the_end": {"neighbours": {"N": {"count": 1, "shortest_Å": 2.39, "mean_Å": 2.39}, "Ta": {"count": 9, "shortest_Å": 2.76, "mean_Å": 2.95}}, "charge_e": -0.75, "volume_Å³": 19.5, "moment_μB": 0.0}, "jump_Å": 3.62, "neighbours_left_behind": 9, "other_atoms_that_moved_over_1_Å": [], "band": [[0.0, 0.0], [0.6, 0.63], [1.2, 1.48], [1.8, 2.03], [2.5, 1.51], [3.1, 0.87], [3.6, 0.45]], "moved_with_spin": false, "rise_in_the_cell's_pressure_from_start_to_top_GPa": 0.41, "estimated_change_at_a_relaxed_volume_eV": {"barrier": 0.0}}}, {"hop": 2, "cell": 1, "between_sites_of": "Ta", "no_barrier": "The guest hardly rests at its start, as its path rises by under 0.05 eV, on the band or in the single points.", "no_binding": "The guest's places with and without the vacancy are 1.2 Å apart, so the difference between two sites might count as binding.", "substitution_energy_eV": {"r²SCAN": 0.29, "PBEsol": 0.27, "RPBE": 0.2}, "barrier_of_the_host's_own_atom_eV": {"r²SCAN": 0.37, "PBEsol": 0.37, "RPBE": 0.33}, "vacancy's_formation_energy_with_no_guest_eV": {"r²SCAN": 1.6, "PBEsol": 1.64, "RPBE": 1.47}, "in_r²SCAN": {"with_no_vacancy": {"distance_from_the_site_Å": 0.5, "neighbours": {"Ta": {"count": 11, "shortest_Å": 2.5, "mean_Å": 3.01}}, "charge_e": -1.02, "volume_Å³": 19.1, "moment_μB": 0.0}, "at_the_start": {"neighbours": {"Ta": {"count": 9, "shortest_Å": 2.73, "mean_Å": 3.01}}, "charge_e": -0.83, "volume_Å³": 21.2, "moment_μB": 0.0, "atoms_near": "N -2.35 0.55 -1.20; Ta 2.20 -1.34 -0.92; Ta 2.48 1.05 0.87; Ta 1.38 -1.31 2.21; Ta -2.51 -1.41 -0.64; Ta -0.69 -2.78 0.90; Ta 0.29 1.31 2.71; Ta 0.35 3.00 0.38; N 0.00 2.54 -1.78; Ta -0.42 -2.19 -2.29; Ta 1.89 1.84 -2.10"}}}, {"hop": 3, "cell": 2, "between_sites_of": "Ta", "barrier_eV": {"r²SCAN": 0.54, "PBEsol": 0.69, "RPBE": 0.48}, "end_over_start_eV": {"r²SCAN": -0.44, "PBEsol": -0.31, "RPBE": -0.33}, "substitution_energy_eV": {"r²SCAN": -0.12, "PBEsol": -0.15, "RPBE": -0.2}, "binding_to_the_vacancy_eV": {"r²SCAN": 0.53, "PBEsol": 0.49, "RPBE": 0.47}, "activation_over_the_host's_own_atom_eV": {"r²SCAN": -0.55, "PBEsol": -0.36, "RPBE": -0.52}, "barrier_of_the_host's_own_atom_eV": {"r²SCAN": 0.56, "PBEsol": 0.56, "RPBE": 0.53}, "vacancy's_formation_energy_with_no_guest_eV": {"PBEsol": 4.45, "RPBE": 4.03}, "log10_of_the_hop's_rate_per_s": {"100 °C": {"r²SCAN": 5.6, "PBEsol": 3.6, "RPBE": 6.4, "spread": 2.8}, "400 °C": {"r²SCAN": 9.1, "PBEsol": 8.0, "RPBE": 9.6, "spread": 1.6}}, "in_r²SCAN": {"with_no_vacancy": {"distance_from_the_site_Å": 0.4, "neighbours": {"Ta": {"count": 11, "shortest_Å": 2.57, "mean_Å": 2.98}}, "charge_e": -1.16, "volume_Å³": 20.2, "moment_μB": 0.0}, "at_the_start": {"neighbours": {"N": {"count": 1, "shortest_Å": 2.52, "mean_Å": 2.52}, "Ta": {"count": 9, "shortest_Å": 2.57, "mean_Å": 2.95}}, "charge_e": -0.95, "volume_Å³": 21.5, "moment_μB": 0.0, "atoms_near": "N 2.22 0.31 1.15; Ta -1.52 0.46 -2.02; Ta 0.23 -2.79 0.32; Ta -0.80 1.45 2.30; Ta -1.79 -1.19 1.92; Ta 0.97 1.89 -1.98; Ta 1.16 -0.63 2.63; N 0.14 2.86 1.16; Ta 3.05 0.32 -0.71; Ta -3.20 0.23 -0.10; Ta -1.25 3.00 -0.39; Ta -2.30 -2.58 -0.83"}, "at_the_top": {"neighbours": {"Ta": {"count": 8, "shortest_Å": 2.59, "mean_Å": 3.02}}, "charge_e": -0.77, "volume_Å³": 22.0, "moment_μB": 0.0, "atoms_near": "Ta -2.02 1.20 -1.08; Ta -0.31 -2.28 1.26; Ta 2.61 0.98 0.03; N 0.90 -2.51 -0.96; Ta 0.44 2.63 -1.09; N 1.92 0.98 1.92; Ta 2.54 -1.82 0.10; Ta 0.70 0.00 3.17; Ta -2.86 -1.93 -0.03; Ta -2.25 -0.49 2.61; Ta -2.03 -0.94 -2.82"}, "moving_most_across_the_top": "the guest", "at_the_end": {"neighbours": {"N": {"count": 1, "shortest_Å": 2.34, "mean_Å": 2.34}, "Ta": {"count": 12, "shortest_Å": 2.79, "mean_Å": 3.12}}, "charge_e": -0.82, "volume_Å³": 20.9, "moment_μB": 0.0}, "jump_Å": 2.64, "neighbours_left_behind": 6, "other_atoms_that_moved_over_1_Å": [], "band": [[0.0, 0.0], [0.2, 0.11], [0.6, 0.33], [1.1, 0.58], [1.5, 0.32], [2.0, -0.05], [2.4, -0.33], [2.6, -0.41]], "moved_with_spin": false, "rise_in_the_cell's_pressure_from_start_to_top_GPa": 0.31, "estimated_change_at_a_relaxed_volume_eV": {"barrier": 0.01}}}, {"hop": 4, "cell": 3, "between_sites_of": "Ta", "barrier_eV": {"r²SCAN": 0.35, "PBEsol": 0.29, "RPBE": 0.32}, "end_over_start_eV": {"r²SCAN": -2.02, "PBEsol": -2.06, "RPBE": -1.93}, "substitution_energy_eV": {"r²SCAN": 0.73, "PBEsol": 0.63, "RPBE": 0.63}, "binding_to_the_vacancy_eV": {"r²SCAN": 0.17, "PBEsol": 0.16, "RPBE": 0.13}, "activation_over_the_host's_own_atom_eV": {"r²SCAN": -0.45, "PBEsol": -0.43, "RPBE": -0.46}, "barrier_of_the_host's_own_atom_eV": {"r²SCAN": 0.63, "PBEsol": 0.56, "RPBE": 0.64}, "vacancy's_formation_energy_with_no_guest_eV": {"r²SCAN": 2.87, "PBEsol": 2.98, "RPBE": 2.57}, "log10_of_the_hop's_rate_per_s": {"100 °C": {"r²SCAN": 8.2, "PBEsol": 9.0, "RPBE": 8.6, "spread": 0.8}, "400 °C": {"r²SCAN": 10.6, "PBEsol": 11.0, "RPBE": 10.7, "spread": 0.4}}, "in_r²SCAN": {"with_no_vacancy": {"distance_from_the_site_Å": 0.5, "neighbours": {"N": {"count": 2, "shortest_Å": 2.11, "mean_Å": 2.22}, "Ta": {"count": 9, "shortest_Å": 2.55, "mean_Å": 2.83}}, "charge_e": -1.01, "volume_Å³": 17.7, "moment_μB": 0.0}, "at_the_start": {"neighbours": {"N": {"count": 2, "shortest_Å": 2.12, "mean_Å": 2.17}, "Ta": {"count": 8, "shortest_Å": 2.53, "mean_Å": 2.78}}, "charge_e": -0.88, "volume_Å³": 18.7, "moment_μB": 0.0, "atoms_near": "N 1.89 0.49 -0.82; N -0.85 -1.74 1.08; Ta 1.47 1.88 0.85; Ta -2.56 -0.44 0.35; Ta -1.35 0.21 -2.30; Ta 1.54 -1.30 -1.83; Ta -0.72 -0.22 2.66; Ta -1.42 2.45 -0.21; Ta -1.02 -2.59 -0.86; Ta 1.08 1.96 -2.31; N -2.56 0.72 2.14; N -1.02 2.42 -2.27; N 0.86 3.33 -0.61"}, "at_the_top": {"neighbours": {"N": {"count": 2, "shortest_Å": 2.08, "mean_Å": 2.12}, "Ta": {"count": 7, "shortest_Å": 2.62, "mean_Å": 2.92}}, "charge_e": -0.41, "volume_Å³": 19.4, "moment_μB": 0.0, "atoms_near": "N -1.76 -0.93 0.58; N 0.95 1.31 -1.44; Ta 0.53 2.56 0.21; Ta 0.72 -0.46 -2.50; Ta 0.04 -2.45 1.11; Ta -1.54 0.66 2.14; Ta -1.80 -1.78 -1.37; N 2.11 -2.26 1.15; Ta -3.29 0.37 -0.20; Ta -2.09 1.11 -2.63"}, "moving_most_across_the_top": "the guest", "at_the_end": {"neighbours": {"N": {"count": 1, "shortest_Å": 2.26, "mean_Å": 2.26}, "Ta": {"count": 11, "shortest_Å": 2.77, "mean_Å": 3.1}}, "charge_e": -0.79, "volume_Å³": 20.8, "moment_μB": 0.0}, "jump_Å": 3.27, "neighbours_left_behind": 8, "other_atoms_that_moved_over_1_Å": [], "band": [[0.0, 0.0], [0.4, 0.12], [0.7, 0.16], [1.3, 0.29], [1.8, -0.04], [2.3, -0.86], [2.8, -1.63], [3.3, -2.06]], "moved_with_spin": false, "rise_in_the_cell's_pressure_from_start_to_top_GPa": -0.55, "estimated_change_at_a_relaxed_volume_eV": {"barrier": -0.03}}}], "run_times": ["r²SCAN relaxations and elastic bands in our DFT code, for a hop into a vacancy, 7 runs (99 atoms): 32 to 48 s each on one H100.", "searches for lower electronic states, and single points in r²SCAN, PBEsol and RPBE, in our DFT code, 6 runs (99 to 100 atoms): 51 to 147 s each on one H200.", "a search for paths on the learned potential PET-MAD-S 1.6, 4 runs (99 atoms): 407 to 647 s each on 4 vCPUs (AMD EPYC).", "searches for lower electronic states, and single points in r²SCAN, PBEsol and RPBE, in our DFT code, 9 runs (99 to 100 atoms): 53 to 161 s each on one H100.", "r²SCAN relaxations in our DFT code, of a guest on the host's site, 4 runs (100 atoms): 540 to 1,189 s each on 8 vCPUs (Intel Xeon).", "r²SCAN relaxations and elastic bands in our DFT code, for a hop into a vacancy (99 atoms): 36 s on one H200.", "r²SCAN relaxation of an element's crystal in our DFT code, 2 runs (1 atoms): 9 to 11 s each on 8 vCPUs (AMD EPYC).", "PBEsol relaxation of an element's crystal in our DFT code, 2 runs (1 atoms): 8 to 9 s each on 8 vCPUs (AMD EPYC).", "RPBE relaxation of an element's crystal in our DFT code, 2 runs (1 atoms): 8 to 9 s each on 8 vCPUs (AMD EPYC)."]}